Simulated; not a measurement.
{"formula": "Hf2ON2", "space_group": "P1", "property": "relaxed structure and formation energy", "method": {"name": "r²SCAN", "program": "dft", "known_error": "On compounds other than oxides and halides in our tests, it missed measured formation enthalpies by 0.06 eV per atom and volumes by 1.6% on average. Its competing phases and elements may have used any of our builds. Put on one zero, their energies agreed within 0.13 meV per atom in nine of ten, but about one magnetic run in fifty ended in another state."}, "notes": ["A learned potential took the relaxation's first steps, and DFT finished it. No distortion of lower symmetry was looked for, except any that an order of spins or orbitals brings, so the crystal may be unstable against one.", "The values with spin–orbit coupling rest on a further run, with no atom moved. All the others leave it out.", "The hull is built from a list of measured and predicted phases of these elements, in the same method. Most of those were relaxed by a learned potential and then loosely by DFT, which in a few left the potential's cell as it was.", "In our tests the cohesive energies of 22 transition metals missed by 0.4 eV per atom on average, and a compound carries its elements' errors in proportion.", "A label such as Hf1 counts that element's sites, in the structure's order.", "The formation energy is relative to hcp Hf, O₂ molecules and N₂ molecules.", "The gap in r²SCAN is typically 20 to 30% too narrow, by our tests."], "values": {"formation_energy_eV_per_atom": -2.466, "energy_above_hull_meV_per_atom": 2, "cohesive_energy_eV_per_atom": 7.49, "band_gap_eV": 2.34, "gap_is_direct": false, "least_direct_gap_eV": 2.43, "density_g_per_cm3": 10.49, "volume_Å3_per_atom": 12.7, "magnetic_order": "none", "formation_energy_with_spin_orbit_eV_per_atom": -2.462, "band_gap_with_spin_orbit_eV": 2.33, "least_direct_gap_with_spin_orbit_eV": 2.43, "dimensions_of_bonding": 3, "is_polar": true, "nearest_neighbours_Å": {"Hf–N": 2.06, "Hf–O": 2.11}, "neighbours": {"Hf1, Hf3, Hf14 and Hf16": "5 N at 2.09 to 2.28 Å and 1 O at 2.20 to 2.28 Å", "Hf2 and Hf8": "3 N at 2.06 to 2.18 Å and 3 O at 2.11 to 2.32 Å", "Hf4, Hf5 and Hf13": "4 N at 2.06 to 2.20 Å and 2 O at 2.20 to 2.29 Å", "Hf6 and Hf7": "3 N at 2.06 to 2.12 Å and 3 O at 2.15 to 2.31 Å", "Hf9 and Hf10": "4 N at 2.11 to 2.22 Å and 2 O at 2.15 to 2.20 Å", "Hf11 and Hf12": "3 N at 2.07 to 2.22 Å and 3 O at 2.11 to 2.21 Å", "Hf15": "6 N at 2.15 to 2.25 Å", "O1, O2, O3, O4, O5 and O8": "4 Hf at 2.11 to 2.32 Å", "O6 and O7": "4 Hf at 2.11 to 2.29 Å", "N1, N2, N3, N4, N5, N7, N8, N9, N10, N11, N12, N13, N14 and N15": "4 Hf at 2.06 to 2.25 Å", "N6": "4 Hf at 2.11 to 2.28 Å", "N16": "4 Hf at 2.08 to 2.17 Å"}, "shortest_distances_of_other_pairs_Å": {"Hf–Hf": 3.19}, "lowest_mixture_of_other_formulas": [{"formula": "Hf3O3N2", "space_group": "Cmc2_1", "share_of_atoms": 0.533, "formation_energy_eV_per_atom": -2.988, "structure_is_from": "our own calculations"}, {"formula": "Hf3N4", "space_group": "Pnma", "share_of_atoms": 0.467, "formation_energy_eV_per_atom": -1.873, "structure_is_from": "the Materials Project"}], "energy_above_that_mixture_meV_per_atom": 2}, "structure": {"cell": {"a": 8.683, "b": 8.697, "c": 8.703, "alpha": 109.4, "beta": 109.28, "gamma": 109.41}, "sites": [["Hf", "1a", 0, 0, 0], ["Hf", "1a", 0.001, 0.4972, 0.4972], ["Hf", "1a", 0.0451, 0.2463, 0.7127], ["Hf", "1a", 0.219, 0.4575, 0.1695], ["Hf", "1a", 0.238, 0.205, 0.4525], ["Hf", "1a", 0.2668, 0.7203, 0.9865], ["Hf", "1a", 0.2845, 0.9642, 0.7393], ["Hf", "1a", 0.4777, 0.1885, 0.2234], ["Hf", "1a", 0.5068, 0.9293, 0.4328], ["Hf", "1a", 0.509, 0.4319, 0.9317], ["Hf", "1a", 0.5496, 0.7605, 0.7259], ["Hf", "1a", 0.7259, 0.474, 0.6853], ["Hf", "1a", 0.7566, 0.2094, 0.9546], ["Hf", "1a", 0.7657, 0.7199, 0.4655], ["Hf", "1a", 0.7875, 0.9645, 0.2533], ["Hf", "1a", 0.9668, 0.6826, 0.2116], ["O", "1a", 0.21, 0.9414, 0.9457], ["O", "1a", 0.2912, 0.6982, 0.7296], ["O", "1a", 0.4826, 0.4892, 0.703], ["O", "1a", 0.483, 0.6702, 0.4344], ["O", "1a", 0.4968, 0.1844, 0.4833], ["O", "1a", 0.527, 0.2292, 0.0147], ["O", "1a", 0.9873, 0.4869, 0.7407], ["O", "1a", 0.9889, 0.4372, 0.2368], ["N", "1a", 0.0203, 0.254, 0.4568], ["N", "1a", 0.0301, 0.9428, 0.2272], ["N", "1a", 0.0319, 0.7571, 0.4988], ["N", "1a", 0.2226, 0.7223, 0.2064], ["N", "1a", 0.2487, 0.1712, 0.6942], ["N", "1a", 0.2745, 0.2641, 0.2416], ["N", "1a", 0.3016, 0.4911, 0.9748], ["N", "1a", 0.5135, 0.9864, 0.6929], ["N", "1a", 0.5243, 0.9579, 0.1942], ["N", "1a", 0.7063, 0.6783, 0.1936], ["N", "1a", 0.7246, 0.4375, 0.4203], ["N", "1a", 0.7411, 0.977, 0.9991], ["N", "1a", 0.7656, 0.4509, 0.9273], ["N", "1a", 0.7888, 0.9874, 0.5153], ["N", "1a", 0.8003, 0.7473, 0.74], ["N", "1a", 0.9831, 0.208, 0.9231]], "relaxed_in": "r²SCAN", "before_relaxation": {"source": "a calculated one from the Materials Project", "space_group": "P1", "cell": {"a": 8.654, "b": 8.667, "c": 8.672, "alpha": 109.4, "beta": 109.29, "gamma": 109.42}, "sites": [["Hf", "1a", 0, 0, 0], ["Hf", "1a", 0.0006, 0.4971, 0.497], ["Hf", "1a", 0.0449, 0.2463, 0.7125], ["Hf", "1a", 0.2186, 0.4576, 0.1693], ["Hf", "1a", 0.2383, 0.2052, 0.4527], ["Hf", "1a", 0.2663, 0.7197, 0.9853], ["Hf", "1a", 0.2847, 0.9639, 0.7394], ["Hf", "1a", 0.4769, 0.1877, 0.2227], ["Hf", "1a", 0.5064, 0.929, 0.432], ["Hf", "1a", 0.5088, 0.4313, 0.931], ["Hf", "1a", 0.5495, 0.7601, 0.7252], ["Hf", "1a", 0.7253, 0.4734, 0.6845], ["Hf", "1a", 0.7564, 0.2092, 0.9547], ["Hf", "1a", 0.765, 0.7195, 0.4651], ["Hf", "1a", 0.7877, 0.9643, 0.2532], ["Hf", "1a", 0.9665, 0.6822, 0.2114], ["O", "1a", 0.2099, 0.9413, 0.9458], ["O", "1a", 0.2911, 0.6985, 0.7293], ["O", "1a", 0.4826, 0.4889, 0.7024], ["O", "1a", 0.4827, 0.6701, 0.4337], ["O", "1a", 0.4963, 0.1838, 0.4823], ["O", "1a", 0.5266, 0.2282, 0.014], ["O", "1a", 0.9869, 0.4868, 0.74], ["O", "1a", 0.9888, 0.4376, 0.2367], ["N", "1a", 0.0204, 0.2541, 0.4568], ["N", "1a", 0.0299, 0.9427, 0.2272], ["N", "1a", 0.0315, 0.757, 0.4989], ["N", "1a", 0.222, 0.722, 0.2055], ["N", "1a", 0.2489, 0.1711, 0.694], ["N", "1a", 0.274, 0.2638, 0.2412], ["N", "1a", 0.3013, 0.4907, 0.974], ["N", "1a", 0.5135, 0.9861, 0.6925], ["N", "1a", 0.5241, 0.9573, 0.1936], ["N", "1a", 0.7061, 0.6778, 0.1931], ["N", "1a", 0.7239, 0.4371, 0.4198], ["N", "1a", 0.7411, 0.9768, 0.9989], ["N", "1a", 0.765, 0.4503, 0.9267], ["N", "1a", 0.7887, 0.9872, 0.5148], ["N", "1a", 0.7999, 0.7471, 0.7395], ["N", "1a", 0.983, 0.2081, 0.9229]]}}, "notes_on_the_results": {"notes": ["Through its 0 to 3 O and 3 to 6 N, each Hf shares edges with 6 Hf, and corners with 6 Hf (Hf–N/O–Hf 122 to 131°).", "Another structure of this formula, one from the Materials Project in space group P1 too, lies 4 meV per atom below the crystal, which counts as a tie, and has nearly the same volume.", "No moments survive from a start with parallel spins.", "The band gap is indirect, from a point near k = (0.24, −0.38, 0.39) to Γ. The least direct gap lies at Γ. Here k is in the reciprocal axes of the conventional cell."]}, "run_times": {"relaxation_and_ground_state": ["The learned potential PET-MAD, first guess at the structure, which DFT may not use (40 atoms): 20 s on 4 vCPUs (AMD EPYC).", "r²SCAN single point, 3 runs (40 atoms): from 17 s (18 k-points) to 87 s (96 k-points) on 16 vCPUs (AMD EPYC), summing to 2.5 min.", "r²SCAN relaxation (40 atoms, 3×3×3 k-mesh, 6 steps): 45 s on 16 vCPUs (AMD EPYC).", "r²SCAN single point with band energies, 2 runs (40 atoms, 3×3×3 k-mesh): 38 s (bands at 25 k-points) and 96 s (bands at 127 k-points) on 16 vCPUs (AMD EPYC).", "r²SCAN+SOC single point with band energies (40 atoms, 18 k-points, bands at 13 k-points): 1.8 min on 16 vCPUs (AMD EPYC).", "Together these used 2.0 vCPU-hours."]}}